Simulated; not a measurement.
{"formula": "Fe4Rh3Ir", "space_group": "Pmmm", "property": "band gap", "method": {"name": "HSE06, without phonons or spin–orbit coupling", "program": "dft", "known_error": "In our tests HSE06 closed several narrow gaps, of up to 0.3 eV, and an optical one of 0.75 eV. A zero can also be false where the real crystal has a lower symmetry."}, "notes": ["The remaining notes are on the crystal's structure and ground state.", "r²SCAN puts the magnetic metals Cr, Fe and Co too low in energy beside many of their compounds, so one that has been made can seem unstable, most of all where that element is among its competing phases.", "The magnetic orders were compared without spin–orbit coupling, which is strong on Rh and Ir, and can change which is lowest.", "r²SCAN can give a metal moments that are too large, or that the real one lacks, and can choose the wrong order."], "caution": "The crystal's structure or ground state is in some doubt; see the notes after the results.", "values": {"band_gap_eV": 0.0}, "structure": {"cell": {"a": 2.994, "b": 4.238, "c": 8.479}, "sites": [["Fe", "1a", 0, 0, 0], ["Fe", "1c", 0, 0, 0.5], ["Fe", "2r", 0, 0.5, 0.25], ["Rh", "1f", 0.5, 0.5, 0], ["Rh", "2s", 0.5, 0, 0.248], ["Ir", "1h", 0.5, 0.5, 0.5]], "relaxed_in": "r²SCAN", "starting_structure": "a calculated one from the Alexandria database"}, "ground_state": {"method": "r²SCAN", "program": "dft", "energy_above_hull_meV_per_atom": 11, "band_gap_eV": 0.0, "band_gap_with_spin_orbit_eV": 0.0, "magnetic_order": "ferromagnetic"}, "notes_on_the_results": {"notes": ["Neither spin has a gap at the Fermi level in HSE06.", "The remaining notes are on the crystal's structure and ground state.", "The crystal's relaxation moved far from the starting structure."]}, "run_times": {"this_property": ["HSE06 single point with band energies (8 atoms, 180 k-points, bands at 13 k-points, spin-polarised): 50 s on 16 vCPUs (AMD EPYC).", "HSE06 single point (8 atoms, 180 k-points, spin-polarised): 46 s on 16 vCPUs (AMD EPYC).", "Together these used 26 vCPU-minutes."]}}